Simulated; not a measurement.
{"material": "amorphous Zr₇₈Ni₂₂", "nominal_atomic_percent": {"Ni": 22.0, "Zr": 78.0}, "how_its_cells_were_made": "The learned potential PET-MAD-S 1.6 cooled 6 melts of about 100 atoms (starting temperature 1800 to 2100 K) at 14 to 16 K/ps, with its pressure corrected to DFT's, to 45% of their starting temperature, and then to 300 K in a few ps. VASP, in r²SCAN at one k-point, without spin, then relaxed each glass's atoms and volume at 0 K. So fast a quench leaves more disorder than a real glass has, and the composition may really crystallise or unmix.", "cell": "Number 5 of 6. One cell's values scatter about the glass's.", "atoms_in_the_cell": {"Ni": 22, "Zr": 78}, "structure": {"method": "A learned potential's quench, relaxed in r²SCAN by VASP.", "cubic_cell_side_angstrom": 12.656, "positions_angstrom": {"Ni": [[3.8, 7.07, 6.64], [11.41, 2.22, 7.12], [10.01, 0.9, 1.63], [0.24, 10.16, 9.25], [4.5, 3.9, 2.27], [2.91, 2.14, 5.66], [0.04, 0.16, 1.41], [11.45, 11.06, 5.58], [3.19, 7.92, 0.04], [7.94, 5.88, 9.62], [7.95, 9.89, 7.58], [9.35, 1.62, 8.48], [7.97, 4.8, 5.71], [5.5, 0.07, 0.79], [1.7, 4.19, 2.29], [4.16, 8.09, 2.4], [9.66, 9.55, 2.49], [1.21, 1.46, 10.42], [10.2, 6.98, 8.46], [2.62, 9.83, 1.62], [4.74, 11.6, 7.81], [6.68, 4.17, 0.62]], "Zr": [[11.98, 12.34, 8.37], [3.17, 5.53, 3.8], [12.44, 4.76, 7.69], [3.01, 9.08, 8.01], [2.61, 1.85, 3.05], [8.68, 1.59, 3.77], [2.2, 9.78, 11.13], [3.24, 6.62, 9.86], [5.04, 3.38, 5.17], [0.16, 0.69, 5.44], [4.75, 0.2, 10.7], [5.81, 5.01, 10.92], [10.88, 6.62, 5.88], [1.57, 2.04, 7.88], [9.34, 0.87, 10.93], [2.63, 12.34, 0.49], [11.93, 8.92, 4.0], [9.64, 0.02, 6.43], [9.67, 11.08, 9.87], [12.1, 2.31, 2.77], [12.38, 4.94, 0.57], [3.15, 5.28, 0.16], [10.87, 5.87, 10.58], [8.29, 8.39, 9.93], [1.26, 7.01, 5.85], [3.35, 12.22, 5.69], [7.22, 11.54, 11.68], [5.65, 7.71, 11.57], [7.18, 12.25, 8.49], [6.64, 12.15, 5.34], [10.05, 11.31, 0.34], [1.6, 2.43, 0.12], [9.38, 4.37, 8.07], [2.41, 12.01, 9.04], [9.77, 4.2, 1.97], [8.15, 7.22, 6.71], [6.42, 8.97, 3.4], [4.79, 1.62, 7.71], [10.88, 11.78, 3.26], [11.6, 2.58, 9.66], [1.49, 7.47, 2.07], [10.35, 3.59, 5.16], [7.63, 11.65, 2.31], [1.31, 11.38, 3.47], [11.26, 2.28, 12.57], [5.73, 7.41, 8.45], [12.5, 12.2, 11.43], [7.96, 8.99, 0.59], [3.18, 8.86, 4.55], [5.7, 1.33, 3.12], [5.71, 6.39, 1.65], [0.96, 3.63, 5.19], [11.15, 8.97, 10.99], [0.78, 7.27, 11.63], [3.59, 2.94, 10.18], [6.14, 4.58, 7.77], [11.01, 7.61, 1.29], [0.18, 10.06, 1.01], [5.7, 6.63, 5.08], [6.81, 2.32, 9.9], [3.04, 4.67, 7.29], [4.51, 11.24, 3.13], [12.33, 5.56, 3.49], [7.57, 2.25, 6.54], [8.89, 9.78, 4.91], [1.14, 4.5, 10.47], [0.89, 10.26, 6.53], [8.81, 6.91, 3.37], [4.91, 10.11, 0.5], [10.53, 9.44, 7.54], [0.23, 7.61, 8.66], [5.17, 10.07, 9.84], [8.4, 6.27, 0.09], [7.14, 4.29, 3.32], [5.66, 9.59, 6.39], [7.81, 1.87, 0.78], [8.93, 3.81, 11.22], [4.72, 2.42, 0.26]]}}, "density": {"method": "The volume that VASP's r²SCAN gave after the learned potential's quench.", "known_error": "Against 31 measured amorphous metals it was 3% high on average, and its root-mean-square error in a change was 9%.", "g_per_cm3": 6.89}, "resistivity": {"method": "Calculated by the Kubo–Greenwood formula, in r²SCAN without spin, by our plane-wave PAW DFT code, at 500 eV on a shifted 3×3×3 mesh. The formula's delta function is broadened to a half-width of 0.1 eV at 1/e of its height. The conductivity is averaged over the axes. The structure is VASP's relaxed one, with no thermal motion, so the temperature enters only by the Fermi function. Spin–orbit coupling, localisation beyond the cell, and a real sample's impurities, voids and surfaces are left out.", "known_error": "It narrowly missed our bar on 93 measured amorphous metals with under 40% of Mn, Fe and Co. It was about 10% low on average, and the root-mean-square error of the logarithm was 26% (32% among films), against 53% for one constant. By a split made afterwards, the 71 that are based on transition metals give 21% against 28%, with 83% of clearly different pairs in the right order, where our bar is 85%. All ten that measure over 300 µΩ cm came out at 0.4 to 0.7 of that. Only one of the 93 held nitrogen, and none was a boride or phosphide of an early transition metal.", "cautions": ["Some of these results are doubtful; see the notes after them."], "at_300_k_microohm_cm": 165.0, "at_other_broadenings_microohm_cm": {"0.05 eV": 168.0, "0.2 eV": 156.0, "0.4 eV": 147.0}, "notes_on_the_results": {"cautions": ["In this cell, the program found no broadening at which the conductivity is level at 300 K.", "Among the checked alloys that were calculated at 100 to 200 µΩ cm, one constant did as well as this method (22%), so a small difference from another such alloy may not be real."]}}, "density_of_states": {"method": "Our sums over the same levels, in r²SCAN without spin, by our plane-wave PAW DFT code, each broadened by exp(−x²/s²) with s = 0.15 eV, and counting both spins.", "known_error": "It wasn't checked against measurements. A measured Sommerfeld coefficient is larger than the bare one, by the electrons' coupling to vibrations and spins.", "at_the_fermi_level_per_ev_and_atom": 1.0}, "run_times": ["r²SCAN ground state and Kubo–Greenwood sums in our DFT code (100 atoms): 354 s on 16 vCPUs (AMD EPYC)."]}